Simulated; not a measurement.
{"formula": "ScPdGa", "space_group": "Pnma", "property": "electron–phonon coupling and superconductivity", "method": {"name": "Harmonic phonons and their coupling to the electrons by linear response in r²SCAN, without spin–orbit coupling, and then the isotropic Eliashberg equations, with an assumed μ* of 0.13, the conventional value (arXiv:cond-mat/9604124), which we take at the phonons' root mean square energy", "program": "dft", "known_error": "In our tests on 39 superconductors it gave 0.3 to 5.5 times the measured transition temperature, and typically 1.3 times, on 20 its λ was typically 1.5 times the value inferred from experiment, and a few metals that hardly superconduct, or don't, got transitions of up to 12 K."}, "notes": ["The mesh of phonons stands for a supercell 12 Å wide. The electrons' smearing of 0.4 eV, with which the phonons were calculated, can hide a weak charge-density wave. For the sums over the Fermi surface, the phonons and their coupling were interpolated onto a much denser mesh.", "Our own script gets the gap at 0 K, which is Δ and not 2Δ, from the isotropic transition by Mitrović's fit, the coherence length from that gap, and the penetration depth from λ and the plasma energy, as means over directions for a crystal without defects."], "caution": "The crystal's structure or ground state is in some doubt; see the notes after the results.", "values": {"electron_phonon_coupling_lambda": 0.63, "lambda_by_the_element_that_moves": {"Sc": 0.13, "Pd": 0.26, "Ga": 0.24}, "three_lowest_branches_share_of_lambda_percent": 47, "most_strongly_coupled_share_of_the_zone_that_gives_half_of_lambda_percent": 31, "superconducting_temperature_K": 1.5, "superconducting_temperature_at_other_mu_star_K": {"0.10": 2.2, "0.16": 0.98}, "superconducting_temperature_anisotropic_K": 1.6, "superconducting_temperature_by_mcmillans_formula_K": 1.8, "superconducting_temperature_by_allen_and_dynes_formula_K": 1.9, "superconducting_gap_meV": 0.23, "gap_spread_percent": 57, "london_penetration_depth_nm": 54, "coherence_length_nm": 310, "sommerfeld_coefficient_with_phonon_enhancement_mJ_per_K2_per_mol_of_formula_units": 5.2, "states_of_both_spins_at_fermi_level_per_eV_per_atom": 0.45, "plasma_energy_eV": 4.7, "root_mean_square_fermi_speed_1e6_m_per_s": 0.56, "coupling_weighted_logarithmic_mean_phonon_energy_meV": 8.2, "coupling_weighted_root_mean_square_phonon_energy_meV": 13, "lambda_times_mean_square_phonon_energy_meV2": 110, "phonon_energy_below_which_half_of_lambda_lies_meV": 7.5, "highest_phonon_energy_meV": 33}, "structure": {"cell": {"a": 6.279, "b": 4.373, "c": 7.534}, "sites": [["Sc", "4c", -0.0088, 0.25, 0.2172], ["Pd", "4c", 0.23, 0.25, 0.5877], ["Ga", "4c", 0.299, 0.25, 0.9189]], "relaxed_in": "r²SCAN", "starting_structure": "a calculated one from the Materials Project"}, "ground_state": {"method": "r²SCAN", "program": "dft", "energy_above_hull_meV_per_atom": 0, "magnetic_order": "none"}, "notes_on_the_results": {"notes": ["The anisotropic transition temperature is from equations that let the gap vary over the Fermi surface, and follow the density of states away from the Fermi level. At a quarter of that temperature, the middle 90% of the states at the Fermi level have gaps of 0.18 to 0.32 meV, a spread of 57% of their mean.", "With an eighth of the points on the mesh for the Fermi surface, λ comes out within 1%, and the transition within 0.1 K. The full mesh's density of states is within 3% of the converged one. The phonons' own mesh wasn't refined. At q = (0, 0, 0.5), q = (0, 0.5, 0.5), q = (0.5, 0, 0.5) and q = (0.5, 0.5, 0.5) in the reciprocal axes of the cell that is given, where a distortion would double the primitive cell, the phonons are merely interpolated, so an instability there could be missed. Correcting the interpolated phonons on a finer mesh of k-points moves λ by an estimated 15%, so it is rougher than usual.", "The remaining notes are on the crystal's structure and ground state.", "Learned potentials relaxed some other structures of this formula and put them higher, and DFT didn't calculate them, so one may still be lower."]}, "run_times": {"this_property": ["r²SCAN single point, 2 runs (12 atoms): 10 s (54 k-points) and 15 s (420 k-points) on 4 vCPUs.", "r²SCAN relaxation (12 atoms, 200 k-points, 2 steps): 14 s on 4 vCPUs (AMD EPYC 9R45).", "r²SCAN DFPT electron–phonon coupling with its ground state, Boltzmann resistivity and Eliashberg equations (12 atoms, 216 k-points, 8-point q-mesh, 4,096-point fine k- and q-mesh): 93 min on 60 vCPUs (Intel Xeon).", "Together these used 93 vCPU-hours."]}}